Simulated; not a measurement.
{"formula": "KLaTiS4", "space_group": "P2_1/m", "property": "band gap", "method": {"name": "HSE06, without phonons or spin–orbit coupling, but for the values that name the coupling", "program": "dft", "known_error": "In our tests on 150 semiconductors to which it gave 1 to 4 eV, HSE06 missed the measured gap by 0.3 eV on average, and was up to about 1 eV too narrow in ionic ones."}, "notes": ["HSE06's band edges were sought on its k-mesh, at points where the ground state's bands lie at or near their edges, and where its own levels pointed to a narrower gap. So a place that symmetry doesn't fix is usually taken from those bands, and is only rough.", "Coordinates of k are in the reciprocal axes of the conventional cell."], "structure": {"cell": {"a": 6.846, "b": 6.632, "c": 8.636, "beta": 107.99}, "sites": [["K", "2e", 0.2227, 0.25, 0.4337], ["La", "2e", 0.2706, 0.25, 0.9451], ["Ti", "2e", 0.7177, 0.25, 0.8097], ["S", "2e", 0.9132, 0.25, 0.0706], ["S", "2e", 0.9218, 0.25, 0.6515], ["S", "4f", 0.5055, 0.0077, 0.226]], "relaxed_in": "r²SCAN+rVV10", "starting_structure": "a calculated one from the Alexandria database"}, "values": {"band_gap_eV": 3.03, "gap_type": "indirect", "valence_top_at": "near k = (0.34, 0, 0.29)", "conduction_bottom_at": "zone-boundary point k = (0.5, 0, 0)", "least_direct_gap_eV": 3.1, "least_direct_gap_at": "zone-boundary point k = (0.5, 0, 0)", "band_gap_with_spin_orbit_eV": 3.03}, "ground_state": {"method": "r²SCAN+rVV10", "program": "dft", "energy_above_hull_meV_per_atom": 21, "band_gap_eV": 2.41, "magnetic_order": "none"}, "notes_on_the_results": {"notes": ["At their nearest, the two edges' k-points lie 0.22 Å⁻¹ apart.", "Spin–orbit coupling doesn't change the gap in r²SCAN on this structure, and so is taken not to change HSE06's."]}, "run_times": {"this_property": ["HSE06 single point with band energies (14 atoms, 24 k-points, bands at 7 k-points): 19 s on 16 vCPUs (Intel Xeon).", "r²SCAN single point, 2 runs (14 atoms): 14 s (24 k-points) and 22 s (96 k-points) on 4 vCPUs (Intel Xeon).", "r²SCAN single point with band energies, 2 runs (14 atoms, 24 k-points): 11 s (bands at 86 k-points) and 38 s (bands at 59 k-points) on 16 vCPUs (Intel Xeon).", "r²SCAN single point with band energies (14 atoms, 24 k-points, bands at 20 k-points): 14 s on 4 vCPUs (Intel Xeon).", "r²SCAN+SOC single point with band energies (14 atoms, 24 k-points, with a search for the band edges over many further k-points): 24 s on 16 vCPUs (Intel Xeon).", "Together these used 28 vCPU-minutes.", "Of these, the runs added for a study of the band edges with spin–orbit coupling (methods run: r²SCAN, r²SCAN+SOC) used 23 vCPU-minutes.", "A calculation may also rest on runs that weren't added for it."]}}